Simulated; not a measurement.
{"formula": "V2CuSb3", "space_group": "P-4m2", "property": "electric field gradients and quadrupole couplings", "method": {"name": "r²SCAN", "program": "dft", "known_error": "In our tests on 74 crystals, none a known magnet or with a U, 83 quadrupole couplings lay typically 10% from the measured ones, but small ones can be far off, and in four salts with nearly degenerate d orbitals Fe's Mössbauer splittings were mostly 1.6 to 3 times too large."}, "notes": ["The gradients are for atoms at rest. Vzz is the tensor's principal value of largest size. A coupling is the size of eQVzz/h, for the isotope's tabulated quadrupole moment Q (Stone, IAEA, INDC(NDS)-0833, 2021). A site's number counts its element's sites in the structure's order.", "Spin–orbit coupling is left out, which can move the gradients at and beside Sb. In our tests it moved some heavy elements' by next to nothing, and Bi's in Bi₂Se₃ by over half.", "The gradients are those of the magnetic state, whose order, uneven filling of the orbitals or slight distortion can give a site a gradient or an asymmetry that the structure's symmetry forbids. Where it makes a site's atoms differ, the largest is given. An NQR line leaves out the hyperfine field of that order, which would split it.", "The remaining notes are on the crystal's structure and ground state.", "r²SCAN can give a metal moments that are too large, or that the real one lacks, and can choose the wrong order."], "caution": "Some of these results are doubtful; see the notes after them.", "structure": {"cell": {"a": 3.705, "c": 8.063}, "sites": [["V", "2g", 0, 0.5, 0.2619], ["Cu", "1a", 0, 0, 0], ["Sb", "1b", 0.5, 0.5, 0], ["Sb", "2g", 0, 0.5, 0.6201]], "relaxed_in": "r²SCAN", "starting_structure": "a calculated one from the Alexandria database"}, "values": {"sites": {"V": {"Vzz_1e21_V_per_m2": -3.15, "asymmetry": 0.46, "isotope": "51V", "quadrupole_coupling_size_MHz": 3.97, "highest_NQR_line_MHz": 0.831}, "Cu": {"Vzz_1e21_V_per_m2": 0.24, "asymmetry": 0.0, "Vzz_axis": "along c", "isotope": "63Cu", "quadrupole_coupling_size_MHz": 1.29, "highest_NQR_line_MHz": 0.644}, "Sb1": {"Vzz_1e21_V_per_m2": -8.11, "asymmetry": 0.0, "isotope": "121Sb", "quadrupole_coupling_size_MHz": 106, "highest_NQR_line_MHz": 31.9}, "Sb2": {"Vzz_1e21_V_per_m2": 3.31, "asymmetry": 0.2, "isotope": "121Sb", "quadrupole_coupling_size_MHz": 43.5, "highest_NQR_line_MHz": 12.9}}}, "ground_state": {"method": "r²SCAN", "program": "dft", "energy_above_hull_meV_per_atom": 123, "magnetic_order": "ferromagnetic", "kind_of_order_is_decided_in_this_method": false}, "notes_on_the_results": {"notes": ["By Löwdin's projections, Cu's d orbitals hold 9.74 electrons, and dxy + dx²−y² − (dxz + dyz)/2 − dz² is −0.06, with z along the axis of Vzz. These counts move charge from anions to cations, so they compare only between sites with like neighbours, and to about 0.03 electron. A positive imbalance makes Vzz more positive, but uneven p orbitals, which aren't counted, often outweigh it.", "At V, Sb1 and Sb2, a coarser mesh of k-points may change the gradient by up to a quarter, or by 0.04 × 10²¹ V/m² where it is small.", "The remaining notes are on the crystal's structure and ground state.", "The magnetic order is undecided, since the lowest states are too close to rank with confidence."]}, "run_times": {"this_property": ["r²SCAN single point with electric field gradients, 2 runs (6 atoms, spin-polarised): 51 s (1,620 k-points) and 61 s (3,388 k-points) on 16 vCPUs (AMD EPYC).", "r²SCAN single point (6 atoms, 784 k-points, spin-polarised): 79 s on 4 vCPUs (AMD EPYC).", "Together these used 35 vCPU-minutes."]}}